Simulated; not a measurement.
{"formula": "Ti2FeRh5B2", "space_group": "P4/mbm", "property": "surface energy and work function", "of": {"face": "(1 1 0)", "termination": "half a plane of Fe, with TiRh2 at 0.94 Å beneath it as cut"}, "method": {"name": "r²SCAN on a slab", "program": "dft"}, "notes": ["The cut leaves half of one plane on each side, and a face that ends in a whole plane can have very different values.", "The cut breaks 20.6 Fe–Rh (2.56 Å), 20.6 Ti–Rh (2.77 Å), 10.3 Rh–Rh (2.93 Å) and 5.1 Ti–B (2.56 Å) bonds per nm², for the two new faces together.", "The slab is bare and stoichiometric. A learned potential (PET-OMat) chose its cut and starting positions, from which r²SCAN relaxed it.", "The remaining notes are on the crystal's structure and ground state.", "r²SCAN puts the magnetic metals Cr, Fe and Co too low in energy beside many of their compounds, so one that has been made can seem unstable, most of all where that element is among its competing phases.", "r²SCAN can give a metal moments that are too large, or that the real one lacks, and can choose the wrong order."], "caution": "Some of these results are doubtful; see the notes after them.", "structure": {"cell": {"a": 9.123, "c": 3.013}, "sites": [["Ti", "4g", 0.176, 0.676, 0], ["Fe", "2a", 0, 0, 0], ["Rh", "2c", 0, 0.5, 0.5], ["Rh", "8j", 0.0718, 0.2153, 0.5], ["B", "4g", 0.3747, 0.8747, 0]], "relaxed_in": "r²SCAN", "starting_structure": "a calculated one from the Materials Project", "slab": {"atoms": 40, "thickness_A": 12.9, "surface_cell": {"a": 3.01, "b": 12.9, "gamma": 90.0}}}, "values": {"surface_energy_J_per_m2": null, "work_function_eV": null}, "ground_state": {"method": "r²SCAN", "program": "dft", "energy_above_hull_meV_per_atom": 63, "magnetic_order": "ferromagnetic"}, "notes_on_the_results": {"notes": ["The slab, or the cell that it's set against, may not have kept the crystal's state of spins and orbitals. So its figures are unreliable, and none is given as a value."], "on_the_method": {"known_error": "None applies, since it gives no value."}}, "run_times": {"this_property": ["The learned potential PET-OMat, first guess at the structure, which DFT may not use (20 atoms): 8 s on 4 vCPUs (AMD EPYC).", "The learned potential PET-OMat, screening and relaxations of candidate slabs, 5 runs: from 40 s (at most 96 atoms, 1 face) to 2.1 min (at most 96 atoms, 7 faces) on 16 vCPUs (AMD EPYC), summing to 6.5 min.", "r²SCAN relaxation in a fixed cell, 6 runs (spin-polarised, cell with vacuum): from 2.9 min (40 atoms, 48 k-points, 6 steps) to 29 min (60 atoms, 24 k-points, 5 steps) on 16 vCPUs, summing to 73 min.", "r²SCAN single point, 9 runs (spin-polarised): from 2.7 min (40 atoms, 108 k-points, cell with vacuum) to 12 min (60 atoms, 54 k-points, cell with vacuum) on 16 vCPUs, summing to 52 min.", "Together these used 35 vCPU-hours.", "These runs were for 6 cuts of its faces together."]}}